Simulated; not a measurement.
{"subject": "A step of wet etching: the Si–N bond of Si(OSi(OH)₃)(OH)₂–NHSiH₃, attacked in water by H₃PO₄ with H₃O⁺, with 3 further water molecules", "context": "The cluster is a free molecule that stands for one site of nitride with silica on it, with no lattice to hold it. The etchant is met in hot phosphoric acid. Clusters and etchants are crossed systematically, so this needn't be a workable etch, and one step's rate isn't a film's etch rate.", "cluster_smiles": "O[Si](O)(O)O[Si:1](O)(O)[NH:2][SiH3]", "etchant_smiles": "[OH:3]P(O)(O)=O.[OH3+]", "numbered_atoms": "1 is the centre, 2 leaves it, and 3 or an atom like it attacks. Protons on N, O, S and halogens are free to move, so the names are of the starting forms.", "total_charge": 1, "method": {"search": "A learned potential (OrbMol-v2), with a correction for the solvent that we fitted to DFT, searched at random for the complexes, intermediates and saddles, with protons passing directly or by way of the other molecules. It kept only paths on which the named etchant breaks the named bond, though a water may bind the centre too, and which leave the cluster's other bonds whole. So an attack by another of the molecules, on another bond or on a capping group may be faster. Most of that search ran on a quicker network that we taught to copy the potential, which then refined the lowest. All structures are closed shells, so no path by way of radicals, or of the solid's own electrons and holes, was searched.", "structures_and_vibrations": "B3LYP-D4 in PySCF, in a C-PCM continuum of water with SMD's radii (but at least 2 Å for metals), then converged the lowest candidates, followed each saddle downhill to both its ends by relaxations in short steps, and gave the vibrations, by differences of its forces. Its basis is def2-SVP on H to F, and def2-TZVP on heavier atoms without the main groups' f functions, with diffuse functions on N, chalcogens and halogens. Every structure, vibration and energy here is from DFT or beyond. ", "energies": "Final energies are single points by PySCF, in the def2-TZVPD basis with density fitting, in SMD's continuum of water at 25 °C, with SMD18's radii for Br and I and at least 2 Å for each metal. Elements past Kr have def2's scalar-relativistic core potentials, and there is no other relativity, no spin–orbit coupling and no counterpoise correction. The second continuum is C-PCM, with 1.2 times the van der Waals radii (1.32 Å for H, and at least 2.4 Å for metals) and no surface tensions. The values in a vacuum are on the same structures. There most ions with two or more negative charges don't bind their last electrons, which only the basis holds in. CCSD(T) is a composite estimate of its basis limit in a vacuum, with ωB97M-V's solvation energy added: Hartree–Fock in quadruple zeta, MP2's correlation extrapolated from triple and quadruple zeta (both by PySCF), and Psi4's DLPNO-CCSD(T) less its local MP2 in triple zeta, with its normal cut-offs, but for a tight one on pairs and looser ones on triples. The bases are jun-cc-pV(n+d)Z for H, B to F and Al to Cl, cc-pwCVnZ for the d block, and aug-cc-pwCVnZ less its highest diffuse shell for the heavier p block, with core potentials from Cu on. The d block's outer cores and the heavier p block's d shells are correlated, and other cores are frozen. On 14 small reactions of ours, the local approximation was 0.014 eV (0.6% of their mean size) from canonical CCSD(T) on average, and at most 0.04 eV (3%), and bound every complex a little too weakly. ωB97M-V was repeated in def2-QZVPPD, as a check of the basis. Psi4 repeated ωB97M-V as a second code, with PCMSolver's IEF-PCM on the same spheres, in the median of five tilings. It began from PySCF's orbitals in a small basis, and took from PySCF SMD's surface tensions and any core potentials' integrals.", "charges_and_bond_orders": "Charges, Wiberg's bond orders (both in intrinsic atomic orbitals) and frontier levels are ωB97M-V's in SMD. Atoms are numbered by their lines in that point's own structure, and angles are in degrees.", "free_energies": "A free energy adds to each method's energy the zero-point and thermal terms of a rigid rotor and harmonic oscillator, with Grimme's free-rotor entropy for soft modes, at 1 mol/L. Each state is the lowest arrangement that was found for it, with no symmetry number or entropy of conformers, so values are for one bond. Changes of conformer and of hydrogen bonds, the moves of protons away from an intermediate's centre or within the reactants' and products' complexes, and a metal's uptake of water are all taken to be fast.", "barriers_and_rates": "The barrier is the largest rise in free energy along the path, from the separate reactants, their complex, or any intermediate that is reached before that rise's top. B3LYP-D4, with estimated thermal terms, judges which minima off the path are so reached. But where such a minimum seemed deep enough to raise the barrier, and its way in lay within about 30 kJ/mol of that top, ωB97M-V at 25 °C settles it for all methods. Every method's barrier is along the path that is lowest by ωB97M-V, which needn't be its own lowest. Rates are Eyring's, with no tunnelling or recrossing. The continuum is that of pure water at 25 °C at every temperature, which is a rough stand-in for a hot or concentrated bath, and its own entropy is counted in the energy. Bringing molecules together costs a gas's entropy here, so a barrier from the separate reactants probably grows too fast with temperature, by roughly 15 kJ/mol in 100 K, and these rates give no reliable activation energy."}, "known_errors": "These calculations missed their check against measurements, in every method. On 31 measured rates of molecules in water, ωB97M-V's barriers are 13 kJ/mol (17%) off on average, which is over a hundredfold in rate. It orders 49 of 53 clearly different pairs of molecules' rates rightly, but its differences are about as far off as the measured ones are large. Against 19 etch rates of Si, Ge and their compounds, each taken as one site's barrier, it's 27 kJ/mol (30%) off, and orders only 16 of 21 clear pairs rightly, so it doesn't predict selectivities. Its 22 activation energies are 30 kJ/mol (51%) too low on average. No molecule tested an oxidation, fluoride's attack on Si, or any bond of Si or Ge but Si–O, and nothing tested HfO₂, ZrO₂, a low-k film or any III–V compound but AlN. For Si–N bonds, ωB97M-V's barriers are 38 kJ/mol (40%) too low on average against six etch rates of silicon nitride, and they wrongly make it faster than silica in dilute HF. In our own tests, three new searches in place of the one, with an earlier and less thorough way of following them up, moved 102 barriers by 4 kJ/mol (6%) on average, 13 of them by over 10, and by at most 26. Converging and vibrating the structures again in a triple-zeta basis on every atom moved 21 smaller cases' barriers by 1.2 kJ/mol (1.4%) on average, and by at most 4. The forces leave out the grid's response. Adding it, on a finer grid, moved 34 structures' free energies by 0.3 kJ/mol on average (0.4% of a typical barrier), and by at most 3.", "separate_reactants": {"about": "The zero of every level is the cluster alone at 1 mol/L, and the etchant together with its waters at 1 mol/L, each in the continuum. That leaves out the coming together of H₃PO₄ and H₃O⁺ from a dilute bath, whose free energy is +10 kJ/mol by ωB97M-V at 1 mol/L, from three waters round each. The etchant's waters are arranged as in a further search, for forms with fewer hydrogen bonds, whose softer vibrations lower the free energy. ", "cluster": {"centre": "Si6", "centre's_charge": 1.92, "centre's_neighbours": [{"atoms": "Si6–N9", "group": "NH(Si), which leaves", "length_ang": 1.702, "bond_order": 0.79, "charge": -1.21, "hydrogen_bonds_accepted": 0}, {"atoms": "Si6–O5", "group": "O(Si)", "length_ang": 1.635, "bond_order": 0.68, "charge": -1.02, "hydrogen_bonds_accepted": 0, "angle_from_the_leaving_atom": 104}, {"atoms": "Si6–O7", "group": "OH", "length_ang": 1.637, "bond_order": 0.76, "charge": -0.91, "hydrogen_bonds_accepted": 0, "angle_from_the_leaving_atom": 115}, {"atoms": "Si6–O8", "group": "OH", "length_ang": 1.64, "bond_order": 0.75, "charge": -0.91, "hydrogen_bonds_accepted": 0, "angle_from_the_leaving_atom": 115}], "highest_filled_eV": -9.941, "lowest_empty_eV": 0.56, "imaginary_modes_counted_as_real_per_cm": ["16i"]}, "etchant_with_its_waters": {"molecules": "H₄PO₄⁺ + 4 H₂O", "highest_filled_eV": -12.009, "imaginary_modes_counted_as_real_per_cm": ["22i"]}}, "mechanism": "associative: the centre takes a new group, and the bond breaks afterwards", "lowest_path_found": [{"point": "the reactants' complex", "molecules": "Si₃H₁₀NO₆⁺ + H₂PO₄⁻ + H₃O⁺ + 3 H₂O", "free_energy_at_25_C_kJ_per_mol": {"ωB97M-V": 26.4, "PBE0-D3(BJ)": 9.0, "r²SCAN-D4": 12.2, "LC-ωPBE-D3(BJ)": 21.9, "ωB97M-V in C-PCM": 35.6}, "energy_without_thermal_terms_by_ωB97M-V_kJ_per_mol": -80.9, "centre": "Si6", "centre's_charge": 1.94, "centre's_neighbours": [{"atoms": "Si6–N9", "group": "NH₂(Si), which leaves", "length_ang": 1.822, "bond_order": 0.55, "charge": -0.97, "hydrogen_bonds_accepted": 0}, {"atoms": "Si6–O5", "group": "O(Si)", "length_ang": 1.599, "bond_order": 0.77, "charge": -1.01, "hydrogen_bonds_accepted": 0, "angle_from_the_leaving_atom": 104}, {"atoms": "Si6–O7", "group": "OH", "length_ang": 1.607, "bond_order": 0.82, "charge": -0.92, "hydrogen_bonds_accepted": 0, "angle_from_the_leaving_atom": 105}, {"atoms": "Si6–O8", "group": "OH", "length_ang": 1.617, "bond_order": 0.8, "charge": -0.89, "hydrogen_bonds_accepted": 0, "angle_from_the_leaving_atom": 109}]}, {"point": "saddle 1", "what": "Between the two ends of its descents, Si6–O14 forms.", "unstable_mode_per_cm": "105i", "that_mode_mostly_changes": ["Si6–O14"], "free_energy_at_25_C_kJ_per_mol": {"ωB97M-V": 31.7, "PBE0-D3(BJ)": 25.3, "r²SCAN-D4": 22.8, "LC-ωPBE-D3(BJ)": 35.3, "ωB97M-V in C-PCM": 40.5}, "energy_without_thermal_terms_by_ωB97M-V_kJ_per_mol": -86.1, "centre": "Si6", "centre's_charge": 1.88, "centre's_neighbours": [{"atoms": "Si6–N9", "group": "NH₂(Si), which leaves", "length_ang": 1.87, "bond_order": 0.51, "charge": -0.94, "hydrogen_bonds_accepted": 0}, {"atoms": "Si6–O5", "group": "O(Si)", "length_ang": 1.624, "bond_order": 0.71, "charge": -1.01, "hydrogen_bonds_accepted": 0, "angle_from_the_leaving_atom": 96}, {"atoms": "Si6–O7", "group": "OH", "length_ang": 1.612, "bond_order": 0.82, "charge": -0.9, "hydrogen_bonds_accepted": 0, "angle_from_the_leaving_atom": 96}, {"atoms": "Si6–O8", "group": "OH", "length_ang": 1.628, "bond_order": 0.78, "charge": -0.89, "hydrogen_bonds_accepted": 1, "angle_from_the_leaving_atom": 97}, {"atoms": "Si6–O14", "group": "O(P)", "length_ang": 2.422, "bond_order": 0.18, "charge": -1.01, "hydrogen_bonds_accepted": 1, "angle_from_the_leaving_atom": 178}], "other_imaginary_modes_counted_as_real_per_cm": ["65i"]}, {"point": "intermediate 1", "what": "an adduct", "molecules": "Si₃H₁₂PNO₁₀ + H₃O⁺ + 3 H₂O", "free_energy_at_25_C_kJ_per_mol": {"ωB97M-V": 5.8, "PBE0-D3(BJ)": -0.1, "r²SCAN-D4": -1.3, "LC-ωPBE-D3(BJ)": 6.4, "ωB97M-V in C-PCM": 13.8}, "energy_without_thermal_terms_by_ωB97M-V_kJ_per_mol": -116.4, "centre": "Si6", "centre's_charge": 1.86, "centre's_neighbours": [{"atoms": "Si6–N9", "group": "NH₂(Si), which leaves", "length_ang": 1.988, "bond_order": 0.41, "charge": -0.93, "hydrogen_bonds_accepted": 0}, {"atoms": "Si6–O5", "group": "O(Si)", "length_ang": 1.653, "bond_order": 0.65, "charge": -1.02, "hydrogen_bonds_accepted": 0, "angle_from_the_leaving_atom": 87}, {"atoms": "Si6–O7", "group": "OH", "length_ang": 1.647, "bond_order": 0.76, "charge": -0.92, "hydrogen_bonds_accepted": 0, "angle_from_the_leaving_atom": 87}, {"atoms": "Si6–O8", "group": "OH", "length_ang": 1.669, "bond_order": 0.71, "charge": -0.89, "hydrogen_bonds_accepted": 1, "angle_from_the_leaving_atom": 86}, {"atoms": "Si6–O14", "group": "O(P)", "length_ang": 1.798, "bond_order": 0.51, "charge": -0.97, "hydrogen_bonds_accepted": 0, "angle_from_the_leaving_atom": 179}]}, {"point": "saddle 2", "what": "Between the two ends of its descents, Si6–N9 breaks.", "unstable_mode_per_cm": "116i", "that_mode_mostly_changes": ["Si6–N9"], "free_energy_at_25_C_kJ_per_mol": {"ωB97M-V": 19.7, "PBE0-D3(BJ)": 15.4, "r²SCAN-D4": 12.3, "LC-ωPBE-D3(BJ)": 21.6, "ωB97M-V in C-PCM": 23.7}, "energy_without_thermal_terms_by_ωB97M-V_kJ_per_mol": -86.5, "centre": "Si6", "centre's_charge": 1.93, "centre's_neighbours": [{"atoms": "Si6–N9", "group": "NH₂(Si), which leaves", "length_ang": 2.602, "bond_order": 0.15, "charge": -0.99, "hydrogen_bonds_accepted": 0}, {"atoms": "Si6–O5", "group": "O(Si)", "length_ang": 1.614, "bond_order": 0.71, "charge": -1.01, "hydrogen_bonds_accepted": 0, "angle_from_the_leaving_atom": 80}, {"atoms": "Si6–O7", "group": "OH", "length_ang": 1.631, "bond_order": 0.77, "charge": -0.89, "hydrogen_bonds_accepted": 0, "angle_from_the_leaving_atom": 77}, {"atoms": "Si6–O8", "group": "OH", "length_ang": 1.646, "bond_order": 0.72, "charge": -0.85, "hydrogen_bonds_accepted": 1, "angle_from_the_leaving_atom": 81}, {"atoms": "Si6–O14", "group": "O(P)", "length_ang": 1.678, "bond_order": 0.62, "charge": -0.97, "hydrogen_bonds_accepted": 0, "angle_from_the_leaving_atom": 176}]}, {"point": "the products' complex", "molecules": "Si₂H₇PO₁₀ + SiH₆N⁺ + 4 H₂O", "free_energy_at_25_C_kJ_per_mol": {"ωB97M-V": -39.8, "PBE0-D3(BJ)": -50.6, "r²SCAN-D4": -49.9, "LC-ωPBE-D3(BJ)": -38.6, "ωB97M-V in C-PCM": -41.0}, "energy_without_thermal_terms_by_ωB97M-V_kJ_per_mol": -147.0, "centre": "Si6", "centre's_charge": 1.98, "centre's_neighbours": [{"atoms": "Si6–N9", "group": "NH₃(Si), which leaves", "length_ang": 4.004, "bond_order": 0, "charge": -0.78, "hydrogen_bonds_accepted": 0}, {"atoms": "Si6–O5", "group": "O(Si)", "length_ang": 1.605, "bond_order": 0.76, "charge": -1.02, "hydrogen_bonds_accepted": 0}, {"atoms": "Si6–O7", "group": "OH", "length_ang": 1.637, "bond_order": 0.72, "charge": -0.87, "hydrogen_bonds_accepted": 2}, {"atoms": "Si6–O8", "group": "OH", "length_ang": 1.619, "bond_order": 0.79, "charge": -0.9, "hydrogen_bonds_accepted": 0}, {"atoms": "Si6–O13", "group": "O(P)", "length_ang": 1.644, "bond_order": 0.67, "charge": -0.97, "hydrogen_bonds_accepted": 0}]}], "barrier": {"at_25_C_kJ_per_mol": {"ωB97M-V": 31.7, "PBE0-D3(BJ)": 25.3, "r²SCAN-D4": 22.8, "LC-ωPBE-D3(BJ)": 35.3, "ωB97M-V in C-PCM": 40.5}, "range_over_the_methods_kJ_per_mol": 17.7, "that_range_as_percent_of_ωB97M-V's_barrier": 56, "by_ωB97M-V_it_runs": "from the separate reactants to saddle 1", "its_parts_by_ωB97M-V_kJ_per_mol": {"energy_in_a_vacuum": -107.0, "the_continuum": 20.9, "zero_point_energy": 37.9, "thermal_enthalpy": -15.2, "minus_T_times_entropy": 95.1}, "the_same_rise_by_the_structures'_B3LYP-D4_kJ_per_mol": 10.0, "the_same_rise_in_repeats_kJ_per_mol": {"ωB97M-V/def2-QZVPPD": 35.6, "ωB97M-V by Psi4": 32.8}}, "rates": [{"celsius": 25, "barrier_by_ωB97M-V_kJ_per_mol": 31.7, "log10_of_the_rate_per_second_with_1_mol_per_L_of_etchant_with_its_parts_together": {"ωB97M-V": 7.2, "PBE0-D3(BJ)": 8.4, "r²SCAN-D4": 8.8, "LC-ωPBE-D3(BJ)": 6.6, "ωB97M-V in C-PCM": 5.7}}, {"celsius": 80, "barrier_by_ωB97M-V_kJ_per_mol": 47.9, "log10_of_the_rate_per_second_with_1_mol_per_L_of_etchant_with_its_parts_together": {"ωB97M-V": 5.8, "PBE0-D3(BJ)": 6.7, "r²SCAN-D4": 7.1, "LC-ωPBE-D3(BJ)": 5.3, "ωB97M-V in C-PCM": 4.5}}, {"celsius": 160, "barrier_by_ωB97M-V_kJ_per_mol": 71.5, "log10_of_the_rate_per_second_with_1_mol_per_L_of_etchant_with_its_parts_together": {"ωB97M-V": 4.3, "PBE0-D3(BJ)": 5.1, "r²SCAN-D4": 5.4, "LC-ωPBE-D3(BJ)": 3.9, "ωB97M-V in C-PCM": 3.3}}], "other_minima": [{"point": "intermediate 2", "what": "an adduct", "molecules": "Si₃H₁₃PNO₁₀⁺ + 4 H₂O", "free_energy_at_25_C_kJ_per_mol": {"ωB97M-V": 15.6, "PBE0-D3(BJ)": 11.1, "r²SCAN-D4": 10.7, "LC-ωPBE-D3(BJ)": 14.5, "ωB97M-V in C-PCM": 18.8}, "energy_without_thermal_terms_by_ωB97M-V_kJ_per_mol": -100.8, "centre": "Si6", "centre's_charge": 1.88, "centre's_neighbours": [{"atoms": "Si6–N9", "group": "NH₂(Si), which leaves", "length_ang": 1.948, "bond_order": 0.45, "charge": -0.93, "hydrogen_bonds_accepted": 0}, {"atoms": "Si6–O5", "group": "O(Si)", "length_ang": 1.635, "bond_order": 0.69, "charge": -1.02, "hydrogen_bonds_accepted": 0, "angle_from_the_leaving_atom": 90}, {"atoms": "Si6–O7", "group": "OH₂", "length_ang": 1.841, "bond_order": 0.47, "charge": -0.72, "hydrogen_bonds_accepted": 0, "angle_from_the_leaving_atom": 177}, {"atoms": "Si6–O8", "group": "OH", "length_ang": 1.644, "bond_order": 0.76, "charge": -0.89, "hydrogen_bonds_accepted": 0, "angle_from_the_leaving_atom": 87}, {"atoms": "Si6–O15", "group": "O(P)", "length_ang": 1.674, "bond_order": 0.63, "charge": -0.97, "hydrogen_bonds_accepted": 0, "angle_from_the_leaving_atom": 90}]}], "ways_into_side_wells": [{"from": "intermediate 1", "to": "intermediate 2", "point": "saddle 3", "what": "Between the two ends of its descents, H38 moves from O18 to O7.", "unstable_mode_per_cm": "321i", "that_mode_mostly_changes": ["O7–H38", "O18–H38"], "free_energy_at_25_C_kJ_per_mol": {"ωB97M-V": 24.4, "PBE0-D3(BJ)": 18.4, "r²SCAN-D4": 17.5, "LC-ωPBE-D3(BJ)": 21.0, "ωB97M-V in C-PCM": 32.9}, "energy_without_thermal_terms_by_ωB97M-V_kJ_per_mol": -75.8, "centre": "Si6", "centre's_charge": 1.87, "centre's_neighbours": [{"atoms": "Si6–N9", "group": "NH₂(Si), which leaves", "length_ang": 1.947, "bond_order": 0.45, "charge": -0.94, "hydrogen_bonds_accepted": 0}, {"atoms": "Si6–O5", "group": "O(Si)", "length_ang": 1.648, "bond_order": 0.68, "charge": -1.02, "hydrogen_bonds_accepted": 0, "angle_from_the_leaving_atom": 90}, {"atoms": "Si6–O7", "group": "OH", "length_ang": 1.794, "bond_order": 0.53, "charge": -0.79, "hydrogen_bonds_accepted": 1, "angle_from_the_leaving_atom": 175}, {"atoms": "Si6–O8", "group": "OH", "length_ang": 1.655, "bond_order": 0.75, "charge": -0.89, "hydrogen_bonds_accepted": 0, "angle_from_the_leaving_atom": 86}, {"atoms": "Si6–O15", "group": "O(P)", "length_ang": 1.686, "bond_order": 0.61, "charge": -0.97, "hydrogen_bonds_accepted": 0, "angle_from_the_leaving_atom": 88}], "other_changing_bonds": [{"atoms": "O7–H38", "length_ang": 1.266, "bond_order": 0.36}, {"atoms": "O18–H38", "length_ang": 1.156, "bond_order": 0.47}], "other_imaginary_modes_counted_as_real_per_cm": ["32i"]}], "net_reaction": {"about": "That bond's reaction with the neutral reagent, between separate molecules in the continuum with no explicit water, each at 1 mol/L but for water, which is pure. Against eight measured equilibria, ωB97M-V's net reactions are 28 kJ/mol (109%) too favourable for the four in which HF replaces a borate's OH, and 6 (47%) off on average for the rest.", "smiles": "O=P(O)(O)O + O[Si](O)(O)O[Si](O)(O)N[SiH3] >> N[SiH3] + O=P(O)(O)O[Si](O)(O)O[Si](O)(O)O", "free_energy_at_25_C_kJ_per_mol": {"ωB97M-V": -38.6, "PBE0-D3(BJ)": -38.9, "r²SCAN-D4": -43.3, "LC-ωPBE-D3(BJ)": -36.8, "CCSD(T)": -38.4, "ωB97M-V in C-PCM": -47.7}, "energy_without_thermal_terms_by_ωB97M-V_kJ_per_mol": -49.4}, "other_saddles_or_held_points": {"about": "These are the structures' own B3LYP-D4 energies, with no thermal terms, above the reactants' complex. None is on the paths above.", "list": [{"between": ["the products' complex", "intermediate 2"], "is_a_saddle": true, "energy_kJ_per_mol": 24.5, "changing_bonds_ang": ["Si–N 2.57", "O–H 1.52", "O–H 1.04"]}]}, "starts_in_the_search": 10356, "series": ["Si(OH)₂R–NHSiH₃, in which what changes is the group R on the centre", "Si(OSi(OH)₃)(OH)₂–NHSiH₃ with each etchant"], "structures_ang": {"the separate cluster": ["O -2.575 -1.842 -0.080", "Si -1.360 -1.075 -0.852", "O -0.640 -1.980 -2.007", "O -1.985 0.238 -1.595", "O -0.277 -0.688 0.290", "Si 0.190 0.273 1.528", "O 0.645 -0.624 2.820", "O -1.072 1.108 2.158", "N 1.421 1.245 0.867", "Si 2.025 1.239 -0.762", "H -3.312 -2.202 -0.596", "H -0.121 -2.755 -1.745", "H -1.404 0.783 -2.149", "H 1.427 -1.189 2.734", "H -1.462 1.815 1.622", "H 1.875 1.906 1.500", "H 2.972 2.371 -0.892", "H 2.731 -0.025 -1.098", "H 0.921 1.402 -1.743"], "the reactants' complex": ["O 2.053 0.309 -1.925", "Si 1.746 -1.250 -1.576", "O 0.830 -1.912 -2.738", "O 3.191 -2.005 -1.474", "O 0.938 -1.358 -0.156", "Si 0.684 -1.486 1.417", "O 1.367 -0.369 2.348", "O 1.042 -2.990 1.893", "N -1.110 -1.226 1.597", "Si -1.837 -1.144 3.284", "O -1.421 1.290 0.602", "P -0.466 2.433 0.899", "O -0.264 3.314 -0.401", "O 0.848 2.040 1.515", "O -1.132 3.461 1.919", "O -2.030 0.664 -1.765", "O -1.827 -1.924 -2.102", "O 3.046 1.861 -0.079", "O 0.041 1.907 -2.653", "H 2.491 0.887 -1.222", "H -0.144 -1.961 -2.583", "H 3.219 -2.951 -1.264", "H 1.195 0.594 2.104", "H 1.096 -3.226 2.832", "H -1.306 -0.282 1.149", "H -1.474 0.187 3.799", "H -3.290 -1.315 3.102", "H -1.226 -2.241 4.058", "H -1.969 -0.339 -1.878", "H -0.115 2.818 -1.258", "H -1.625 -1.913 1.026", "H -1.832 0.901 -0.775", "H -1.260 1.093 -2.271", "H -2.017 3.774 1.664", "H -1.979 -2.438 -1.290", "H -2.457 -2.277 -2.753", "H 2.281 1.966 0.540", "H 3.746 1.444 0.446", "H 0.132 2.336 -3.518", "H 0.835 1.324 -2.516"], "saddle 1": ["O 1.298 0.701 -1.908", "Si 1.462 -0.903 -1.602", "O 0.429 -1.789 -2.491", "O 2.976 -1.431 -1.889", "O 1.216 -1.102 0.001", "Si 0.283 -0.807 1.296", "O 0.955 -0.121 2.591", "O -1.321 -0.741 1.022", "N 0.323 -2.553 1.966", "Si 1.882 -3.493 1.721", "O -2.180 1.723 0.387", "P -0.832 2.426 0.439", "O -0.714 3.468 -0.751", "O 0.331 1.454 0.427", "O -0.758 3.359 1.706", "O -2.816 0.838 -1.921", "O -2.140 -1.629 -1.509", "O 1.262 2.546 3.199", "O -0.797 2.001 -3.052", "H 1.027 1.180 -1.076", "H -0.528 -1.763 -2.251", "H 3.276 -1.571 -2.799", "H 1.068 0.854 2.687", "H -1.745 0.139 0.829", "H 0.086 -2.528 2.969", "H 2.986 -2.566 2.019", "H 1.825 -4.612 2.683", "H 1.867 -3.963 0.327", "H -2.618 -0.158 -1.848", "H -0.766 3.055 -1.655", "H -0.451 -3.085 1.540", "H -2.640 1.217 -0.975", "H -2.081 1.248 -2.491", "H 0.004 3.131 2.320", "H -1.971 -1.558 -0.543", "H -2.779 -2.349 -1.629", "H 1.196 2.674 4.160", "H 2.115 2.934 2.945", "H -0.748 2.310 -3.969", "H 0.014 1.463 -2.872"], "intermediate 1": ["O 1.446 0.538 -2.332", "Si 1.434 -0.970 -1.660", "O 0.316 -1.813 -2.481", "O 2.908 -1.661 -1.808", "O 1.134 -0.944 -0.076", "Si 0.185 -0.520 1.210", "O 0.906 -0.148 2.643", "O -1.461 -0.757 1.072", "N 0.277 -2.420 1.790", "Si 1.877 -3.240 1.619", "O -2.309 1.819 0.398", "P -0.902 2.334 0.556", "O -0.472 3.261 -0.639", "O 0.124 1.196 0.676", "O -0.774 3.262 1.809", "O -2.823 0.794 -1.903", "O -2.193 -1.666 -1.407", "O 1.225 2.564 3.336", "O -0.755 1.951 -2.939", "H 2.073 1.194 -1.990", "H -0.617 -1.817 -2.155", "H 3.343 -1.658 -2.673", "H 1.055 0.802 2.836", "H -1.986 0.056 0.909", "H -0.058 -2.469 2.759", "H 2.947 -2.264 1.886", "H 1.917 -4.333 2.617", "H 1.942 -3.789 0.253", "H -2.635 -0.201 -1.784", "H -0.589 2.857 -1.550", "H -0.424 -2.940 1.248", "H -2.709 1.214 -0.973", "H -2.054 1.189 -2.439", "H 0.005 3.055 2.420", "H -2.016 -1.564 -0.440", "H -2.844 -2.379 -1.504", "H 1.107 2.732 4.285", "H 2.076 2.973 3.105", "H -0.744 2.370 -3.814", "H 0.062 1.393 -2.864"], "saddle 2": ["O -1.702 -1.636 2.694", "Si -1.716 -0.729 1.340", "O -1.928 0.823 1.823", "O -2.836 -1.256 0.267", "O -0.343 -0.765 0.509", "Si 1.149 -0.427 -0.004", "O 2.024 -1.709 -0.502", "O 1.923 0.800 0.773", "N 1.719 -1.632 2.230", "Si 1.405 -3.355 2.087", "O 0.431 1.705 -3.519", "P -0.145 0.708 -2.579", "O -1.491 1.143 -1.895", "O 0.880 0.405 -1.437", "O -0.497 -0.621 -3.312", "O 1.923 3.581 -2.291", "O -1.313 2.844 0.102", "O 1.254 3.264 0.111", "O -1.823 -2.410 -2.051", "H -1.896 -2.584 2.642", "H -2.572 1.031 2.518", "H -3.742 -1.455 0.546", "H 2.194 -1.761 -1.456", "H 2.253 0.659 1.673", "H 2.700 -1.439 2.451", "H 0.229 -3.588 1.220", "H 2.608 -3.987 1.503", "H 1.127 -3.975 3.410", "H 1.378 2.930 -2.813", "H -1.433 1.859 -1.191", "H -2.222 -2.035 -1.233", "H 1.685 4.459 -2.628", "H 1.157 -1.169 2.949", "H 1.597 2.360 0.386", "H -1.926 3.595 0.142", "H -1.574 2.219 0.824", "H 0.242 3.182 0.133", "H 1.536 3.421 -0.890", "H -1.236 -3.120 -1.745", "H -1.019 -1.333 -2.782"], "the products' complex": ["O 1.457 -1.815 -2.526", "Si 0.324 -0.787 -3.115", "O -0.090 -1.293 -4.606", "O 0.824 0.742 -3.284", "O -0.963 -0.841 -2.098", "Si -1.758 -0.629 -0.720", "O -1.962 0.948 -0.330", "O -3.219 -1.326 -0.760", "N -1.342 1.977 2.291", "Si -1.093 3.791 2.237", "O 1.621 -1.352 0.105", "P 0.500 -1.905 0.922", "O -0.865 -1.207 0.533", "O 0.638 -1.704 2.457", "O 0.290 -3.437 0.779", "O 2.272 1.235 0.651", "O 0.423 -4.277 -1.631", "O 1.100 0.770 3.025", "O 0.504 2.329 -1.172", "H 1.679 -1.667 -1.569", "H -0.247 -2.237 -4.758", "H 0.724 1.368 -2.508", "H -2.683 1.458 -0.733", "H -3.339 -2.190 -1.185", "H -2.116 1.699 2.909", "H 0.123 3.992 1.432", "H -2.304 4.346 1.606", "H -0.932 4.210 3.641", "H 0.349 -3.810 -0.183", "H -0.481 1.488 2.639", "H 0.834 -0.746 2.754", "H 3.214 1.439 0.550", "H -1.558 1.582 1.351", "H 2.164 0.289 0.384", "H 0.842 -3.523 -2.105", "H 1.028 -5.027 -1.748", "H 1.585 0.997 3.834", "H 1.662 1.054 2.255", "H -0.361 2.048 -0.821", "H 1.157 2.011 -0.504"], "intermediate 2": ["O 2.493 -0.869 -0.618", "Si 1.285 -1.296 -1.632", "O 1.227 -0.419 -3.015", "O 1.495 -2.854 -2.060", "O -0.141 -1.049 -0.913", "Si -1.190 -0.266 0.068", "O -1.344 1.165 -1.080", "O -2.811 -0.530 -0.009", "N -1.116 -1.748 1.330", "Si -1.899 -3.303 0.822", "O 1.852 1.357 0.741", "P 0.828 1.227 1.821", "O 0.525 2.529 2.617", "O 1.225 0.236 2.960", "O -0.548 0.757 1.227", "O -1.306 0.570 -3.606", "O -0.226 4.562 1.165", "O 0.464 2.988 -1.063", "O 1.849 -2.055 1.902", "H 2.374 -0.006 -0.137", "H 1.959 -0.453 -3.648", "H 1.675 -3.519 -1.379", "H -1.434 0.927 -2.063", "H -3.335 0.083 -0.546", "H -0.124 -1.931 1.561", "H -1.796 -3.417 -0.643", "H -1.154 -4.393 1.488", "H -3.299 -3.260 1.283", "H 1.174 2.492 -0.601", "H 0.232 3.333 2.073", "H 1.534 -0.674 2.631", "H 0.196 3.666 -0.405", "H -1.899 -0.145 -3.886", "H -0.406 0.174 -3.600", "H -1.165 4.788 1.269", "H -1.535 -1.440 2.217", "H 0.259 5.386 1.342", "H -0.639 1.912 -1.046", "H 2.309 -1.829 1.067", "H 2.411 -2.695 2.366"], "saddle 3": ["O 2.048 0.564 -2.357", "Si 1.383 -0.921 -2.373", "O 1.073 -1.355 -3.914", "O 2.370 -2.006 -1.609", "O -0.009 -1.005 -1.564", "Si -1.070 -0.293 -0.523", "O -1.278 1.186 -1.517", "O -2.689 -0.634 -0.562", "N -0.924 -1.827 0.667", "Si -1.700 -3.364 0.143", "O 1.805 1.728 0.095", "P 0.952 1.241 1.225", "O 0.558 2.354 2.251", "O 1.636 0.189 2.144", "O -0.396 0.655 0.698", "O -0.755 4.334 1.057", "O -1.938 -0.711 3.164", "O 0.015 3.219 -1.280", "O 2.016 -2.122 1.105", "H 2.080 1.014 -1.477", "H 1.790 -1.373 -4.566", "H 3.297 -2.065 -1.887", "H -1.518 1.047 -2.446", "H -3.244 -0.015 -1.058", "H 0.077 -1.999 0.859", "H -3.076 -3.383 0.675", "H -1.681 -3.442 -1.329", "H -0.908 -4.472 0.723", "H 0.858 2.851 -0.905", "H 0.069 3.138 1.855", "H 1.851 -0.721 1.727", "H -0.371 3.739 -0.522", "H -0.436 5.234 1.236", "H -1.704 4.349 1.267", "H -1.602 -1.125 3.974", "H -1.317 -1.535 1.584", "H -1.495 0.152 3.132", "H -0.629 2.267 -1.411", "H 2.271 -2.139 0.151", "H 2.589 -2.754 1.565"]}, "run_times": ["search by a learned potential (OrbMol-v2) plus a model of solvation (40 atoms): 1,176 s on 32 vCPUs (Intel Xeon).", "convergence of saddles, with the descents to their ends, by B3LYP-D4 in C-PCM water, in PySCF, 4 runs (40 atoms): 2,138 to 2,485 s each on 16 vCPUs (AMD EPYC, Intel Xeon).", "relaxation of the lowest candidates by B3LYP-D4 in C-PCM water, in PySCF, 4 runs (40 atoms): 1,210 to 1,487 s each on 16 vCPUs (AMD EPYC, Intel Xeon).", "vibrations by B3LYP-D4 in C-PCM water, in PySCF, 14 runs (40 atoms): 1,257 to 2,278 s each on 32 vCPUs (AMD EPYC, Intel Xeon).", "def2-TZVPD single points in PySCF, in four functionals in SMD water, and in ωB97M-V also in C-PCM and a vacuum, 8 runs (40 atoms): 934 to 1,353 s each on 16 vCPUs (AMD EPYC, Intel Xeon).", "search by a learned potential (OrbMol-v2) plus a model of solvation, 4 runs (19 to 21 atoms): 240 to 1,065 s each on 16 vCPUs (AMD EPYC, Intel Xeon).", "relaxation of the lowest candidates by B3LYP-D4 in C-PCM water, in PySCF, 4 runs (19 to 21 atoms): 169 to 346 s each on 8 vCPUs (AMD EPYC).", "vibrations by B3LYP-D4 in C-PCM water, in PySCF, 4 runs (19 to 21 atoms): 319 to 577 s each on 16 vCPUs (AMD EPYC, Intel Xeon).", "def2-TZVPD single points in PySCF, in four functionals in SMD water, and in ωB97M-V also in C-PCM and a vacuum, 6 runs (7 to 21 atoms): 45 to 816 s each on 4 vCPUs (AMD EPYC, Intel Xeon).", "search by a learned potential (OrbMol-v2) plus a model of solvation, 2 runs (7 to 8 atoms): 22 to 161 s each on 4 vCPUs (AMD EPYC).", "relaxation of the lowest candidates by B3LYP-D4 in C-PCM water, in PySCF, 2 runs (7 to 8 atoms): 19 to 66 s each on 4 vCPUs (AMD EPYC).", "vibrations by B3LYP-D4 in C-PCM water, in PySCF, 2 runs (7 to 8 atoms): 32 to 79 s each on 4 vCPUs (AMD EPYC).", "ωB97M-V/def2-QZVPPD single point in SMD water, in PySCF, 7 runs (40 atoms): 483 to 701 s each on 60 vCPUs (AMD EPYC, Intel Xeon).", "ωB97M-V/def2-QZVPPD single point in SMD water, in PySCF, 2 runs (19 to 21 atoms): 196 to 204 s each on 8 vCPUs (AMD EPYC)."]}